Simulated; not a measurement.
{"formula": "Ta3VC2As2", "space_group": "P3m1", "property": "optical response and colour of a metal", "method": {"name": "r²SCAN", "program": "dft", "known_error": "In our tests on 21 metals, its reflectance near 633 nm missed the measured one by 4 percentage points in the median, but by 19 to 28 in copper, TiN and AuAl₂, and in an earlier test by 38 in VN."}, "notes": ["The spectrum is that of independent particles, without local fields or spin–orbit coupling. The free electrons' damping isn't calculated, but taken as 0.1 eV. The transitions between bands are smeared by 0.1 eV, and their lifetimes, which would smooth peaks and dips, are left out.", "A reflectance is a flat surface's at normal incidence, and the colour is that of its mirror reflection in daylight. They and ε are means over polarisations. The film is free-standing and has that mean ε, and the sunlight is AM1.5G. The sphere is far smaller than the wavelength, and a value for a range is a mean over photon energy.", "The lowest plasmon is taken as the first energy at which ε₁ rises through zero with an ε₂ under 2, or under 5 if that zero is sharp. The strongest peak of energy loss can lie far higher. Over 8 eV ε₁ often grazes zero, so the plasmon can be many eV wide, and another zero could have counted. Its energy hasn't been tested against measurement."], "structure": {"cell": {"a": 3.29, "c": 11.624}, "sites": [["Ta", "1a", 0, 0, 0], ["Ta", "1a", 0, 0, 0.3194], ["Ta", "1b", "1/3", "2/3", 0.514], ["V", "1b", "1/3", "2/3", 0.8212], ["C", "1c", "2/3", "1/3", 0.4166], ["C", "1c", "2/3", "1/3", 0.9041], ["As", "1a", 0, 0, 0.6734], ["As", "1b", "1/3", "2/3", 0.1602]], "relaxed_in": "r²SCAN", "starting_structure": "a calculated one from the Open Quantum Materials Database"}, "values": {"unscreened_plasma_energy_of_free_electrons_eV": 4.58, "least_unscreened_plasma_energy_over_polarisations_eV": 4.45, "polarisation_of_plasmon_and_onset": "none, as they are those of the mean ε", "lowest_plasmon_eV": 22.3, "interband_onset_eV": null, "reflectance_percent": {"450 nm": 45, "550 nm": 52, "633 nm": 55, "650 nm": 55}, "permittivity_at_633_nm": {"ε1": 0.63, "ε2": 23}, "interband_ε2": {"0.5 eV": 31, "0.75 eV": 39, "1 eV": 39, "1.25 eV": 31, "1.5 eV": 26, "2 eV": 22, "3 eV": 15, "5 eV": 12}, "colour_CIELAB": {"L*": 77, "a*": 1, "b*": 6, "C*": 7}, "sunlight_absorbed_by_an_opaque_piece_percent": 44, "daylight_through_a_10_nm_film_percent": 23, "width_of_hyperbolic_range_eV": 0.0, "absorption_of_a_small_sphere_in_water_um2_per_um3": {"400 to 700 nm": 13, "700 to 1350 nm": 5.0}, "mean_interband_ε2_from_800_to_2500_nm": 33}, "ground_state": {"method": "r²SCAN", "program": "dft", "energy_above_hull_meV_per_atom": 25, "magnetic_order": "none"}, "notes_on_the_results": {"notes": ["The free electrons' plasma energy is 4.58 eV (4.4 across c and 4.8 along c). The mean ε₁ first rises through zero at 0.86 eV, but with an ε₂ of 42 that is too damped to count as a plasmon. The lowest zero that is sharp, or has little loss, is the plasmon at 22.30 eV.", "Up to 8 eV, the mean ε₂ of the transitions between bands has a local peak of 39 at 0.9 eV. It is already over 1 at 0.3 eV, the lowest energy that is looked at, so no onset is given. A clear window, in which it stays under 1 just above the plasmon, is looked for only where the plasmon lies under 5 eV.", "At 633 nm, by axis, ε is 3.3 + 21i across c and −4.6 + 25i along c. Depending on the polarisation, it reflects 52% across c and 61% along c, a contrast of 8 points by the unrounded values.", "The absorption of a small sphere of it in water has no strong, clear peak between 0.5 and 5 eV, but rises to 43 μm² per μm³ by 5 eV. The sphere's plasmon needs ε₁ near −3.5 and a small ε₂.", "From 1.56 eV to 3.16 eV, ε₁ is negative for one polarisation and positive for another, and that is the widest of several such stretches. But to count as hyperbolic it has to be larger in size than ε₂ in both, and no such range is 0.05 eV wide. Within that stretch it comes nearest at 1.88 eV, where ε is 4.7 + 22i across c and −5.4 + 28i along c."]}, "run_times": {"this_property": ["r²SCAN single point with independent-particle optics (8 atoms, 676 k-points, 102 bands, k·p interpolation between the k-points): 99 s on 4 vCPUs (AMD EPYC)."]}}